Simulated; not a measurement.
{"formula": "AgF", "space_group": "P6_3/mmc", "property": "refractive index and optical absorption", "method": {"name": "r²SCAN by independent particles, moved to HSE06's gap, without excitons, local fields, phonons or spin–orbit coupling", "program": "dft", "known_error": "In our tests on 54 crystals with direct gaps over 1.2 eV, it missed the refractive index measured below the gap by 3% on average, while Abbe numbers were about a quarter too high, and absorption near the edge was often only half the measured."}, "notes": ["The onsets share the error of HSE06's gap. In our tests on 80 compounds of Cu or Ag, HSE06 missed the measured gap by 0.35 eV on average, and was usually too narrow.", "The remaining notes are on the crystal's structure and ground state.", "r²SCAN puts Cu's and Ag's filled d levels too high, so such a compound's gap is typically 1 to 2 eV too narrow, and can close."], "caution": "Some of these results are doubtful; see the notes after them.", "structure": {"cell": {"a": 3.155, "c": 6.577}, "sites": [["Ag", "2c", "1/3", "2/3", 0.25], ["F", "2a", 0, 0, 0]], "relaxed_in": "r²SCAN", "starting_structure": "a calculated one from the Materials Cloud three-dimensional crystals database, as copied in the data set Massive Atomic Diversity"}, "values": {"refractive_index_at_long_wavelengths": 1.94, "electronic_permittivity": 3.78, "refractive_index_at_589_nm": 2.03, "refractive_index_at_589_nm_by_polarisation": {"across c": 2.02, "along c": 2.04}, "birefringence_at_long_wavelengths": 0.002, "birefringence_at_589_nm": 0.012, "abbe_number": null, "onset_of_direct_absorption_at_1_per_μm_eV": 2.66, "onset_above_band_gap_eV": 1.15, "onset_of_direct_absorption_at_10_per_μm_eV": 3.69, "direct_absorption_at_589_nm_per_μm": 0, "efficiency_of_an_ideal_solar_cell_0.5_μm_thick_by_direct_absorption_percent": 4.8}, "measured": ["Measured on AgF (NaCl type, Fm-3m): electronic permittivity 3 (infrared reflectivity oscillator fit).", "Measured on AgF (rock salt, Fm-3m): electronic permittivity 2.9.", "Measured on AgF (Fm-3m): refractive index 1.8 (at 589 nm).", "Measured on AgF (phase not stated): refractive index 1.73 (long-wavelength limit, n infinity).", "Measured on AgF (phase not stated): refractive index 1.73 (extrapolated to infinite wavelength).", "Measured on AgF (Fm-3m): refractive index 1.73."], "ground_state": {"method": "r²SCAN", "program": "dft", "energy_above_hull_meV_per_atom": 0, "magnetic_order": "none"}, "notes_on_the_results": {"notes": ["Every transition is moved up by 1.36 eV, which makes the least direct gap 2.08 eV, as in HSE06. The band gap in HSE06 is 1.51 eV, and without phonons nothing is absorbed between the two.", "The transition across r²SCAN's least direct gap, at Γ, is forbidden or nearly so: its Kane energy 2|p|²/m is under 0.01 eV. No transition at that point up to 3.0 eV higher has a mean Kane energy of 1 eV.", "Direct absorption that is under 1 per μm, but can still matter in a thick piece, begins at the least direct gap of 2.08 eV.", "Some polarisation reaches 1 per μm at 2.65 eV, and at 2.92 eV all of them do, a spread of 0.28 eV. By axis, it is first reached at 2.65 eV across c and 2.92 eV along c.", "Up to 9 eV, the mean ε₂, smoothed, has a peak of 3.0 at 7.8 eV.", "The mean index rises by 0.1057 from 656 to 486 nm, for an Abbe number of 9.7, which doesn't count, since the crystal absorbs at or near those wavelengths.", "Sunlight (AM1.5G) offers 28.5 mA/cm² above the band gap of 1.51 eV, of which a film 500 nm thick on a mirror, with no reflection at its front, absorbs 4.4 by direct transitions. With only the radiative loss of a perfect absorber with that gap, a film's efficiency would be 4.8%. With so indirect a gap a real film also absorbs with a phonon's help, as silicon does, and could be far more efficient. That is as uncertain as the absorption near the edge.", "The shift exceeds the gap that it corrects, so the strength of the absorption near the edge is uncertain.", "Spin–orbit coupling, which is left out, narrows the band gap by 0.09 eV, and may move the onsets by as much."]}, "run_times": {"this_property": ["HSE06 single point with band energies (4 atoms, 324 k-points, bands at 4 k-points): 12 s on 16 vCPUs (AMD EPYC).", "r²SCAN single point with independent-particle optics, 2 runs (4 atoms, 726 k-points): 5 s (1 k-point for the optics, 6 empty bands) and 68 s (13 empty bands) on 4 vCPUs (AMD EPYC).", "Together these used 8.1 vCPU-minutes."]}}